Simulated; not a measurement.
{"formula": "NiPdAl2", "space_group": "P4/mmm", "property": "relaxed structure and formation energy", "method": {"name": "r²SCAN", "program": "dft", "known_error": "On alloys and other crystals with few anions or none in our tests, it missed measured formation enthalpies by 0.05 eV per atom and volumes by 1.5% on average. Its competing phases and elements may have used any of our builds. Put on one zero, their energies agreed within 0.13 meV per atom in nine of ten, but about one magnetic run in fifty ended in another state."}, "notes": ["A learned potential took the relaxation's first steps, and DFT finished it. No distortion of lower symmetry was looked for, except any that an order of spins or orbitals brings, so the crystal may be unstable against one.", "The hull is built from a list of measured and predicted phases of these elements, in the same method. Most of those were relaxed by a learned potential and then loosely by DFT, which in a few left the potential's cell as it was.", "In our tests the cohesive energies of 22 transition metals missed by 0.4 eV per atom on average, and a compound carries its elements' errors in proportion.", "The states at the Fermi level are averaged over about 0.1 eV.", "The formation energy is relative to ferromagnetic fcc Ni, fcc Pd (ferromagnetic in r²SCAN, unlike the real metal; the moments lower that metal by about 10 meV per Pd atom) and fcc Al."], "structure": {"cell": {"a": 4.184, "c": 2.986}, "sites": [["Ni", "1a", 0, 0, 0], ["Pd", "1c", 0.5, 0.5, 0], ["Al", "2e", 0, 0.5, 0.5]], "relaxed_in": "r²SCAN", "before_relaxation": {"source": "a calculated one from the Open Quantum Materials Database", "space_group": "P4/mmm", "cell": {"a": 4.192, "c": 3.056}, "sites": [["Ni", "1a", 0, 0, 0], ["Pd", "1c", 0.5, 0.5, 0], ["Al", "2e", 0, 0.5, 0.5]]}}, "values": {"formation_energy_eV_per_atom": -0.738, "energy_above_hull_meV_per_atom": 63, "cohesive_energy_eV_per_atom": 4.72, "band_gap_eV": 0.0, "states_at_fermi_level_per_eV_per_atom": 0.35, "unenhanced_sommerfeld_coefficient_mJ_per_K2_per_mol_of_atoms": 0.83, "density_g_per_cm3": 6.96, "volume_Å3_per_atom": 13.07, "magnetic_order": "none", "dimensions_of_bonding": 3, "is_polar": false, "nearest_neighbours_Å": {"Ni–Al": 2.57, "Pd–Al": 2.57}, "neighbours": {"Ni": "8 Al at 2.57 Å, 4 Pd at 2.96 Å and 2 Ni at 2.99 Å", "Pd": "8 Al at 2.57 Å, 4 Ni at 2.96 Å and 2 Pd at 2.99 Å", "Al": "4 Ni at 2.57 Å, 4 Pd at 2.57 Å and 6 Al (4 at 2.96 and 2 at 2.99 Å)"}, "lowest_mixture_of_other_formulas": [{"formula": "NiAl", "space_group": "Pm-3m", "share_of_atoms": 0.5, "formation_energy_eV_per_atom": -0.676, "structure_is_from": "the Materials Project"}, {"formula": "PdAl", "space_group": "P2_13", "share_of_atoms": 0.5, "formation_energy_eV_per_atom": -0.926, "structure_is_from": "the Materials Project"}], "energy_above_that_mixture_meV_per_atom": 63}, "notes_on_the_results": {"notes": ["Another structure of this formula, one from Alexandria in space group P4/mmm too but with its atoms arranged differently, lies 35 meV per atom below the crystal. That structure has a formation energy of −0.774 eV per atom and 13.0 Å³ per atom, and is listed with 4 atoms in its primitive cell. On its own mesh of k-points, that structure's gap is zero in r²SCAN.", "No lower state came from starting with parallel or opposed spins."]}, "run_times": {"relaxation_and_ground_state": ["The learned potential PET-OMat, first guess at the structure, which DFT may not use (4 atoms): 10 s on 4 vCPUs (AMD EPYC).", "r²SCAN single point, 10 runs: from 3 s (4 atoms, 588 k-points, light settings) to 12 s (8 atoms, 288 k-points, spin-polarised, light settings) on 4 vCPUs, summing to 58 s.", "r²SCAN relaxation (4 atoms, 686 k-points, 6 steps): 10 s on 4 vCPUs (Intel Xeon).", "r²SCAN relaxation (4 atoms, 3,872 k-points, 7 steps): 8 s on 16 vCPUs (AMD EPYC).", "r²SCAN single point with band energies (4 atoms, 800 k-points, bands at 354 k-points): 10 s on 4 vCPUs (Intel Xeon).", "Together these used 8.0 vCPU-minutes."]}}